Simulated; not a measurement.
{"formula": "CaMg(AsO4)F", "space_group": "C2/c", "property": "point defect", "of": {"defect": "S on F's site"}, "method": {"name": "HSE06 supercell at one k-point, with the atoms held where r²SCAN left them after a search in PBEsol, and corrected for its size", "program": "VASP 6.6.1, with our DFT code for the band gap and the permittivities, and pydefect 0.10.1 for the correction"}, "notes": ["Charges from +3 to −1 were calculated, in a supercell of 80 atoms whose images lie 10.0 Å apart. There, at one mean-value k-point, away from Γ, VASP relaxed 15 defect structures with PBEsol, and then, with r²SCAN, the best at each charge that the defect held. A relaxation stops, often at its first step in the second functional, once it is predicted to gain under 4 meV more in the first or 8 meV in the second, and that gain is counted. One that runs out of steps may have up to 50 meV left. The size correction (after Kumagai and Oba) uses a static permittivity of 7.9 to 15.1 by axis.", "The remaining notes are on the crystal's structure and ground state.", "The gap in r²SCAN is typically 20 to 30% too narrow, by our tests."], "caution": "Some of these results are doubtful; see the notes after them.", "values": {"host_band_gap_eV": 6.32, "stable_charges": [3, 1, 0, -1], "further_charges_may_be_stable": true, "transition_levels": [{"charges": "+3/+1", "above_valence_band_eV": 2.52, "below_conduction_band_eV": 3.8}, {"charges": "+1/0", "above_valence_band_eV": 3.27, "below_conduction_band_eV": 3.04}, {"charges": "0/-1", "above_valence_band_eV": 3.59, "below_conduction_band_eV": 2.73}]}, "structure": {"cell": {"a": 6.698, "b": 8.944, "c": 7.066, "beta": 113.42}, "sites": [["Ca", "4e", 0, 0.3322, 0.25], ["Mg", "4a", 0, 0, 0], ["As", "4e", 0, 0.6787, 0.25], ["O", "8f", 0.1133, 0.2152, 0.6203], ["O", "8f", 0.179, 0.438, 0.9231], ["F", "4e", 0, 0.0818, 0.25]], "relaxed_in": "r²SCAN", "starting_structure": "a calculated one from the Materials Project"}, "ground_state": {"method": "r²SCAN", "program": "our DFT code", "energy_above_hull_meV_per_atom": 0, "magnetic_order": "none"}, "notes_on_the_results": {"notes": ["VASP then ran HSE06 on five of the defect's structures and on the perfect cell, with the atoms held. Those are the states that were stable in r²SCAN or might become so, and the hybrid hasn't tested any other charge. The valence-band top is the perfect cell's highest level, moved by r²SCAN's step from its k-point to the true top, and the gap of 6.3 eV is HSE06's by our DFT code.", "As the Fermi level rises through the gap, the defect's charge goes from +3 to +1, then 0, then −1. (+3/+1) lies 2.52 eV above the valence-band top and 3.80 eV below the conduction-band bottom. It takes more than one electron at once (negative U), and there the charge +2 lies 0.47 eV higher. (+1/0) lies 3.27 eV above the valence-band top and 3.04 eV below the conduction-band bottom. (0/−1) lies 3.59 eV above the valence-band top and 2.73 eV below the conduction-band bottom.", "Counting from the valence-band top, the study from r²SCAN's energies, in the same gap, has (+3/+1) at 2.43 eV; (+1/0) at 3.02 eV; (0/−1) at 3.59 eV.", "At a charge of −1, it has 2 Mg at 2.24 to 2.37 Å, 1 As at 2.45 Å, 1 Ca at 2.56 Å and 2 O at 2.67 Å, where F had 2 Mg at 1.91 Å, 1 Ca at 2.24 Å and 1 O at 2.77 Å, and lies 0.8 Å off the site. At a charge of 0, with one unpaired electron and 77% of the atoms' spin on one S, it has 2 Mg at 2.25 to 2.30 Å and 1 Ca at 2.50 Å, where F had 2 Mg at 1.91 Å and 1 Ca at 2.24 Å, and lies 0.3 Å off the site, and one Ca atom has moved 0.8 Å away from the defect's site. At a charge of +1, it has 1 O at 1.73 Å, where F had 2 Mg at 1.91 Å and 1 Ca at 2.24 Å (of which 1 Ca is now 2.54 Å away and 2 Mg are now 2.39 to 2.54 Å away), and lies 1.0 Å off the site, and one Ca atom has moved 1.2 Å away from the defect's site. At a charge of +3, it has 2 O at 1.59 to 1.69 Å, where F had 2 Mg at 1.91 Å and 1 Ca at 2.24 Å (of which 1 Ca is now 3.35 Å away and 2 Mg are now 2.53 to 2.91 Å away), and lies 1.4 Å off the site, and one Mg atom has moved 1.6 Å away from the defect's site.", "At a charge of +3, HSE06 leaves a force of 0.8 eV/Å, net of any in the perfect cell, on an atom, so that state might gain up to some tenths of an eV by relaxing.", "No charge more positive than +3 was calculated, though it may reach one, so a level may be missing. Only the nearest neighbours are listed, so longer bonds may be left out.", "HSE06 often makes so wide a gap too narrow, by a few tenths of an eV or, in the widest, by over 2 eV, so levels may lie further from one edge or both than is given, and one just inside the true gap may be missed.", "The remaining notes are on the crystal's structure and ground state.", "The crystal's relaxation began in space group Cc with 16 atoms in the primitive cell, and ended within 0.03 Å of the higher symmetry of space group C2/c."], "on_the_method": {"known_error": "Only two deep acceptors' levels were checked, which were 0.06 and 0.13 eV deeper than measured."}}, "run_times": {"this_property": ["Our DFT code, r²SCAN single point (16 atoms, 48 k-points): 9 s on 4 vCPUs (AMD EPYC).", "Our DFT code, HSE06 single point (16 atoms, 30 k-points): 26 s on 16 vCPUs (AMD EPYC).", "Our DFT code, r²SCAN single point with band energies (16 atoms, 120 k-points, bands at 4 k-points): 17 s on 4 vCPUs (AMD EPYC).", "Our DFT code, r²SCAN DFPT Γ-point phonons, permittivity and Born charges with their ground state (16 atoms, 48 k-points, further k-points of its own for the field's response): 34 s on 16 vCPUs (AMD EPYC).", "pydefect, finite-size charge corrections, 20 runs: 2 to 3 s each on 4 vCPUs (AMD EPYC), summing to 47 s.", "Its runs, timed or not, include those on the perfect crystal, and the semilocal search for the defect's structures."]}}